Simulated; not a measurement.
{"formula": "C12H8Cl2N4Pd", "space_group": "P2_1/c", "property": "refractive index and optical absorption", "method": {"name": "r²SCAN+rVV10 by independent particles, moved to HSE06's gap, without excitons, local fields, phonons or spin–orbit coupling", "program": "dft", "known_error": "In our tests on three crystals of molecules or rare-gas atoms the refractive index was 6 to 9% too high, partly because their relaxed cells are denser than the measured ones."}, "notes": ["If this gap lies between the filled and the empty d levels of Pd, excitations within that shell can absorb light far below it.", "The onsets rest on HSE06's gap, which is too narrow in such crystals, and leave out excitons, which lower a real edge and so take back much of that error, or reverse it. In our two tests, that gap lay 0.3 and 0.4 eV above the measured edge of absorption.", "Coordinates of k are in the reciprocal axes of the conventional cell."], "caution": "Some of these results are doubtful; see the notes after them.", "values": {"refractive_index_at_long_wavelengths": 1.82, "electronic_permittivity": 3.35, "refractive_index_at_589_nm": 1.88, "refractive_index_at_589_nm_by_polarisation": {"at 7° from a": 1.62, "nearly perpendicular to the ab plane": 1.96, "along b": 2.07}, "birefringence_at_long_wavelengths": 0.388, "birefringence_at_589_nm": 0.445, "abbe_number": 18, "onset_of_direct_absorption_at_1_per_μm_eV": 3.52, "onset_above_band_gap_eV": 0.62, "onset_of_direct_absorption_at_10_per_μm_eV": 4.39, "direct_absorption_at_589_nm_per_μm": 0, "efficiency_of_an_ideal_solar_cell_0.5_μm_thick_by_direct_absorption_percent": 2.2}, "structure": {"cell": {"a": 3.78, "b": 25.669, "c": 7.373, "beta": 108.25}, "sites": [["Pd", "2a", 0, 0, 0], ["C", "4e", 0.0552, 0.1566, 0.8273], ["C", "4e", 0.1062, 0.1099, 0.925], ["C", "4e", 0.2037, 0.6584, 0.8557], ["C", "4e", 0.2692, 0.7052, 0.9645], ["C", "4e", 0.3337, 0.5682, 0.8262], ["C", "4e", 0.4004, 0.6135, 0.9335], ["N", "4e", 0.0854, 0.5668, 0.6506], ["N", "4e", 0.3289, 0.7423, 0.058], ["H", "4e", 0.2147, 0.1907, 0.8907], ["H", "4e", 0.3066, 0.1055, 0.0657], ["H", "4e", 0.3959, 0.1127, 0.4257], ["H", "4e", 0.4828, 0.5326, 0.8792], ["Cl", "4e", 0.1198, 0.5428, 0.2485]], "relaxed_in": "r²SCAN+rVV10", "starting_structure": "a measured one from the Crystallography Open Database"}, "ground_state": {"method": "r²SCAN+rVV10", "program": "dft", "energy_above_hull_meV_per_atom": 314, "magnetic_order": "none"}, "notes_on_the_results": {"notes": ["Every transition is moved up by 1.19 eV, which makes the least direct gap 2.90 eV, as in HSE06. That is also its band gap, to within 0.02 eV.", "The transition across r²SCAN+rVV10's least direct gap, at a point near k = (0.52, 0, −0.11), is weak: its Kane energy 2|p|²/m is 0.02 eV, as a mean over polarisations. Several states lie at each end, and the Kane energy is summed over those at one end. The first transition at that point whose mean Kane energy is 1 eV or more lies 1.53 eV higher.", "Direct absorption that is under 1 per μm, but can still matter in a thick piece, begins at the least direct gap of 2.90 eV.", "Some polarisation reaches 1 per μm at 2.91 eV, but from 2.96 to 3.47 eV none does, and only at 3.86 eV do they all. The first polarisation lies nearly perpendicular to the ab plane and the last at 3° from a, 81° apart. In between, the strongest absorption falls back to 0.45 per μm, at 3.39 eV.", "Up to 10 eV, the mean ε₂, smoothed by 0.1 eV, has 6 peaks, of which the lowest in energy and the most prominent are 0.79 at 3.9 eV, 3.2 at 4.5 eV, 4.9 at 5.4 eV and 4.1 at 9.6 eV.", "The mean indices, the absorption, its onsets and the efficiency are from n and k averaged over the three principal polarisations, whose permittivities are the eigenvalues of the complex tensor. The electronic permittivity is the mean of those eigenvalues in the static limit, and so needn't be the mean index squared.", "Sunlight (AM1.5G) offers 2.5 mA/cm² above the band gap of 2.89 eV, of which a film 500 nm thick on a mirror, with no reflection at its front, absorbs 0.9. With only the radiative loss of a perfect absorber with that gap, a film's efficiency would be 2.2%.", "A weaker band lies below the main absorption, and the onset at 1 per μm may be either's.", "The remaining notes are on the crystal's structure and ground state.", "In our tests on crystals of molecules, so narrow a gap in r²SCAN+rVV10 was typically 25 to 40% narrower than HSE06's."]}, "run_times": {"this_property": ["HSE06 single point with band energies (54 atoms, 18 k-points, bands at 8 k-points): 63 s on 32 vCPUs (Intel Xeon).", "r²SCAN+rVV10 single point with independent-particle optics (54 atoms, 28 k-points, 14-point k-mesh for the optics, 268 bands, k·p interpolation between the k-points): 39 s on 16 vCPUs (AMD EPYC).", "r²SCAN+rVV10 single point with independent-particle optics (54 atoms, 28 k-points, 1 k-point for the optics, 84 empty bands): 39 s on 16 vCPUs (Intel Xeon).", "Together these used 54 vCPU-minutes."]}}